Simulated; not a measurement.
{"formula": "Fe2NiIr6", "space_group": "P4_2/mnm", "property": "Bader charges", "method": {"name": "r²SCAN, with Bader's analysis of the density", "program": "our DFT code", "known_error": "In our tests on over 100 crystals, our DFT code's and VASP's mean charges of an element differed by 0.01 e in the median, and by about 0.3 e at most, in perchlorates, where our DFT code's match a calculation with all the electrons."}, "notes": ["Sites are numbered by element in the order of the structure's list, and are given only where an element's atoms differ by 0.05 e or more.", "A Bader charge is not an oxidation state: in a salt it's usually smaller, and in an alloy it also counts how the atoms share the space.", "Our own script averages the atoms' charges, and gives any maximum of the density on a bond between two like atoms of a non-metal or metalloid to those atoms.", "Electrons between the atoms, as in an electride, count as an atom's unless the density has a maximum there.", "The values leave out spin–orbit coupling.", "The remaining notes are on the crystal's structure and ground state.", "r²SCAN puts the magnetic metals Cr, Fe and Co too low in energy beside many of their compounds, so one that has been made can seem unstable, most of all where that element is among its competing phases.", "r²SCAN can give a metal moments that are too large, or that the real one lacks, and can choose the wrong order."], "values": {"mean_charges_e": {"Fe": 0.8, "Ni": 0.25, "Ir": -0.31}, "charges_of_unlike_sites_e": {"Ir1": -0.38, "Ir2": -0.27}, "mean_basin_volumes_Å3": {"Fe": 9.2, "Ni": 10.1, "Ir": 15.4}}, "structure": {"cell": {"a": 7.946, "c": 3.827}, "sites": [["Fe", "4f", 0.33, 0.33, 0], ["Ni", "2a", 0, 0, 0], ["Ir", "4g", 0.3399, 0.6601, 0], ["Ir", "8i", 0.0062, 0.6697, 0]], "relaxed_in": "r²SCAN", "starting_structure": "a calculated one from the Alexandria database"}, "ground_state": {"method": "r²SCAN", "program": "our DFT code", "energy_above_hull_meV_per_atom": 50, "magnetic_order": "antiferromagnetic"}, "run_times": {"this_property": ["Our DFT code, r²SCAN single point with Bader charges (18 atoms, 400 k-points, spin-polarised): 2.5 min on 16 vCPUs (Intel Xeon)."]}}